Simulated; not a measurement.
{"series": "on α-cristobalite SiO₂(101) with 4.9 single silanols per nm²: a precursor of Si binds at O–H and loses H as H₂", "what_changes": "the rest of the precursor", "about": "These values are gathered from the members' own records, and the series may have further members that aren't given here. A pair of members is compared in the methods that have both. The methods disagree on it if two put it in opposite orders, each by more than any stated margin, and it's otherwise too close to tell if one is within that margin. Signs are counted likewise. A percentage is null where the mean size is within the margin. Agreement between methods doesn't show that they're right.", "quantities": [{"quantity": "the barrier from the lowest earlier minimum on the surface to the saddle, in eV", "methods_and_checks": ["Plane-wave PAW DFT on slabs in the DFT code, with no zero-point terms. A learned potential proposed the structures, r²SCAN+rVV10 converged them, and any other method is a single point on those. This sort of step missed our check against measurements. Against 4 measured apparent activation energies, of silanes with silica's OH and of water with Al–CH₃, with zero-point terms added, r²SCAN+rVV10 was off by 0.27 eV on average (31% of their mean size), and too low in 2. On the same structures the error was 0.26 eV (30%) in HSE06-D3(BJ), 0.28 eV (33%) in rev-vdW-DF2, 0.48 eV (56%) in RPBE. Of 5 differences over 0.3 eV between those cases, r²SCAN+rVV10 had the right sign in 3, and was off by 0.45 eV (55%) on average. One reference was measured in supercritical CO₂, and one is our slope through two measured rates. No barrier of a metal precursor, or on a nitride, was checked. As a rough test of energies, one molecule's ligand exchanges in r²SCAN+rVV10 released this share of a whole cycle's measured heat, which includes the film's condensation: 72% for Al₂O₃. RPBE has no dispersion term, so can put a state that dispersion binds, as it does a large adsorbed molecule, far too high. The methods' agreement is therefore also counted without it. A value “on a cluster” is a hybrid's on the slab, corrected to the named method on a cluster that is cut from it, and so isn't independent of that hybrid's."], "members": [{"member": "SiH(NMe₂)₃", "r²SCAN+rVV10": 1.78, "CCSD(T) on a cluster": 2.01, "HSE06-D3(BJ)": 1.9, "rev-vdW-DF2": 1.74, "RPBE": 1.82, "ωB97M-V": 1.95}, {"member": "SiH₄", "r²SCAN+rVV10": 1.58, "CCSD(T) on a cluster": 1.83, "HSE06-D3(BJ)": 1.62, "rev-vdW-DF2": 1.59, "RPBE": 1.69, "ωB97M-V": 1.76}], "agreement": {"margin": 0.03, "all methods but CCSD(T) on a cluster and RPBE": {"on_each_member's_sign": {"agree": 2, "disagree": 0}, "on_each_pair's_order": {"agree": 1, "disagree": 0}}, "all methods": {"on_each_member's_sign": {"agree": 2, "disagree": 0}, "on_each_pair's_order": {"agree": 1, "disagree": 0}}, "HSE06-D3(BJ) against r²SCAN+rVV10": {"on_each_member's_sign": {"agree": 2, "disagree": 0}, "on_each_pair's_order": {"agree": 1, "disagree": 0}, "mean_difference": 0.08, "mean_absolute_difference_as_percent_of_the_mean_size": 4.8, "mean_absolute_difference_in_changes_between_members_as_percent_of_their_mean_size": 40.0}, "rev-vdW-DF2 against r²SCAN+rVV10": {"on_each_member's_sign": {"agree": 2, "disagree": 0}, "on_each_pair's_order": {"agree": 1, "disagree": 0}, "mean_difference": -0.015, "mean_absolute_difference_as_percent_of_the_mean_size": 1.5, "mean_absolute_difference_in_changes_between_members_as_percent_of_their_mean_size": 25.0}, "ωB97M-V against r²SCAN+rVV10": {"on_each_member's_sign": {"agree": 2, "disagree": 0}, "on_each_pair's_order": {"agree": 1, "disagree": 0}, "mean_difference": 0.175, "mean_absolute_difference_as_percent_of_the_mean_size": 10.4, "mean_absolute_difference_in_changes_between_members_as_percent_of_their_mean_size": 5.0}, "CCSD(T) on a cluster against r²SCAN+rVV10": {"on_each_member's_sign": {"agree": 2, "disagree": 0}, "on_each_pair's_order": {"agree": 1, "disagree": 0}, "mean_difference": 0.24, "mean_absolute_difference_as_percent_of_the_mean_size": 14.3, "mean_absolute_difference_in_changes_between_members_as_percent_of_their_mean_size": 10.0}, "RPBE against r²SCAN+rVV10": {"on_each_member's_sign": {"agree": 2, "disagree": 0}, "on_each_pair's_order": {"agree": 1, "disagree": 0}, "mean_difference": 0.075, "mean_absolute_difference_as_percent_of_the_mean_size": 4.5, "mean_absolute_difference_in_changes_between_members_as_percent_of_their_mean_size": 35.0}}}, {"quantity": "the largest rise on the whole way from the reactants to the products, any desorption included, in eV", "methods_and_checks": ["Plane-wave PAW DFT on slabs in the DFT code, with no zero-point terms. A learned potential proposed the structures, r²SCAN+rVV10 converged them, and any other method is a single point on those. This sort of step missed our check against measurements. Against 4 measured apparent activation energies, of silanes with silica's OH and of water with Al–CH₃, with zero-point terms added, r²SCAN+rVV10 was off by 0.27 eV on average (31% of their mean size), and too low in 2. On the same structures the error was 0.26 eV (30%) in HSE06-D3(BJ), 0.28 eV (33%) in rev-vdW-DF2, 0.48 eV (56%) in RPBE. Of 5 differences over 0.3 eV between those cases, r²SCAN+rVV10 had the right sign in 3, and was off by 0.45 eV (55%) on average. One reference was measured in supercritical CO₂, and one is our slope through two measured rates. No barrier of a metal precursor, or on a nitride, was checked. As a rough test of energies, one molecule's ligand exchanges in r²SCAN+rVV10 released this share of a whole cycle's measured heat, which includes the film's condensation: 72% for Al₂O₃. RPBE has no dispersion term, so can put a state that dispersion binds, as it does a large adsorbed molecule, far too high. The methods' agreement is therefore also counted without it. A value “on a cluster” is a hybrid's on the slab, corrected to the named method on a cluster that is cut from it, and so isn't independent of that hybrid's."], "members": [{"member": "SiH(NMe₂)₃", "r²SCAN+rVV10": 1.78, "CCSD(T) on a cluster": 2.01, "HSE06-D3(BJ)": 1.9, "rev-vdW-DF2": 1.74, "RPBE": 2.13, "ωB97M-V": 1.95}, {"member": "SiH₄", "r²SCAN+rVV10": 1.58, "CCSD(T) on a cluster": 1.83, "HSE06-D3(BJ)": 1.62, "rev-vdW-DF2": 1.59, "RPBE": 1.81, "ωB97M-V": 1.76}], "agreement": {"margin": 0.03, "all methods but CCSD(T) on a cluster and RPBE": {"on_each_member's_sign": {"agree": 2, "disagree": 0}, "on_each_pair's_order": {"agree": 1, "disagree": 0}}, "all methods": {"on_each_member's_sign": {"agree": 2, "disagree": 0}, "on_each_pair's_order": {"agree": 1, "disagree": 0}}, "HSE06-D3(BJ) against r²SCAN+rVV10": {"on_each_member's_sign": {"agree": 2, "disagree": 0}, "on_each_pair's_order": {"agree": 1, "disagree": 0}, "mean_difference": 0.08, "mean_absolute_difference_as_percent_of_the_mean_size": 4.8, "mean_absolute_difference_in_changes_between_members_as_percent_of_their_mean_size": 40.0}, "rev-vdW-DF2 against r²SCAN+rVV10": {"on_each_member's_sign": {"agree": 2, "disagree": 0}, "on_each_pair's_order": {"agree": 1, "disagree": 0}, "mean_difference": -0.015, "mean_absolute_difference_as_percent_of_the_mean_size": 1.5, "mean_absolute_difference_in_changes_between_members_as_percent_of_their_mean_size": 25.0}, "ωB97M-V against r²SCAN+rVV10": {"on_each_member's_sign": {"agree": 2, "disagree": 0}, "on_each_pair's_order": {"agree": 1, "disagree": 0}, "mean_difference": 0.175, "mean_absolute_difference_as_percent_of_the_mean_size": 10.4, "mean_absolute_difference_in_changes_between_members_as_percent_of_their_mean_size": 5.0}, "CCSD(T) on a cluster against r²SCAN+rVV10": {"on_each_member's_sign": {"agree": 2, "disagree": 0}, "on_each_pair's_order": {"agree": 1, "disagree": 0}, "mean_difference": 0.24, "mean_absolute_difference_as_percent_of_the_mean_size": 14.3, "mean_absolute_difference_in_changes_between_members_as_percent_of_their_mean_size": 10.0}, "RPBE against r²SCAN+rVV10": {"on_each_member's_sign": {"agree": 2, "disagree": 0}, "on_each_pair's_order": {"agree": 1, "disagree": 0}, "mean_difference": 0.29, "mean_absolute_difference_as_percent_of_the_mean_size": 17.3, "mean_absolute_difference_in_changes_between_members_as_percent_of_their_mean_size": 60.0}}}, {"quantity": "the saddle's energy from the gas, in eV", "methods_and_checks": ["Plane-wave PAW DFT on slabs in the DFT code, with no zero-point terms. A learned potential proposed the structures, r²SCAN+rVV10 converged them, and any other method is a single point on those. This sort of step missed our check against measurements. Against 4 measured apparent activation energies, of silanes with silica's OH and of water with Al–CH₃, with zero-point terms added, r²SCAN+rVV10 was off by 0.27 eV on average (31% of their mean size), and too low in 2. On the same structures the error was 0.26 eV (30%) in HSE06-D3(BJ), 0.28 eV (33%) in rev-vdW-DF2, 0.48 eV (56%) in RPBE. Of 5 differences over 0.3 eV between those cases, r²SCAN+rVV10 had the right sign in 3, and was off by 0.45 eV (55%) on average. One reference was measured in supercritical CO₂, and one is our slope through two measured rates. No barrier of a metal precursor, or on a nitride, was checked. As a rough test of energies, one molecule's ligand exchanges in r²SCAN+rVV10 released this share of a whole cycle's measured heat, which includes the film's condensation: 72% for Al₂O₃. RPBE has no dispersion term, so can put a state that dispersion binds, as it does a large adsorbed molecule, far too high. The methods' agreement is therefore also counted without it. A value “on a cluster” is a hybrid's on the slab, corrected to the named method on a cluster that is cut from it, and so isn't independent of that hybrid's."], "members": [{"member": "SiH(NMe₂)₃", "r²SCAN+rVV10": 0.79, "CCSD(T) on a cluster": 1.02, "HSE06-D3(BJ)": 0.89, "rev-vdW-DF2": 0.85, "RPBE": 2.13, "ωB97M-V": 0.97}, {"member": "SiH₄", "r²SCAN+rVV10": 1.36, "CCSD(T) on a cluster": 1.59, "HSE06-D3(BJ)": 1.35, "rev-vdW-DF2": 1.39, "RPBE": 1.81, "ωB97M-V": 1.52}], "agreement": {"margin": 0.03, "all methods but CCSD(T) on a cluster and RPBE": {"on_each_member's_sign": {"agree": 2, "disagree": 0}, "on_each_pair's_order": {"agree": 1, "disagree": 0}}, "all methods": {"on_each_member's_sign": {"agree": 2, "disagree": 0}, "on_each_pair's_order": {"agree": 0, "disagree": 1}}, "HSE06-D3(BJ) against r²SCAN+rVV10": {"on_each_member's_sign": {"agree": 2, "disagree": 0}, "on_each_pair's_order": {"agree": 1, "disagree": 0}, "mean_difference": 0.045, "mean_absolute_difference_as_percent_of_the_mean_size": 5.1, "mean_absolute_difference_in_changes_between_members_as_percent_of_their_mean_size": 19.3}, "rev-vdW-DF2 against r²SCAN+rVV10": {"on_each_member's_sign": {"agree": 2, "disagree": 0}, "on_each_pair's_order": {"agree": 1, "disagree": 0}, "mean_difference": 0.045, "mean_absolute_difference_as_percent_of_the_mean_size": 4.2, "mean_absolute_difference_in_changes_between_members_as_percent_of_their_mean_size": 5.3}, "ωB97M-V against r²SCAN+rVV10": {"on_each_member's_sign": {"agree": 2, "disagree": 0}, "on_each_pair's_order": {"agree": 1, "disagree": 0}, "mean_difference": 0.17, "mean_absolute_difference_as_percent_of_the_mean_size": 15.8, "mean_absolute_difference_in_changes_between_members_as_percent_of_their_mean_size": 3.5}, "CCSD(T) on a cluster against r²SCAN+rVV10": {"on_each_member's_sign": {"agree": 2, "disagree": 0}, "on_each_pair's_order": {"agree": 1, "disagree": 0}, "mean_difference": 0.23, "mean_absolute_difference_as_percent_of_the_mean_size": 21.4, "mean_absolute_difference_in_changes_between_members_as_percent_of_their_mean_size": 0.0}, "RPBE against r²SCAN+rVV10": {"on_each_member's_sign": {"agree": 2, "disagree": 0}, "on_each_pair's_order": {"agree": 0, "disagree": 1}, "mean_difference": 0.895, "mean_absolute_difference_as_percent_of_the_mean_size": 83.3, "mean_absolute_difference_in_changes_between_members_as_percent_of_their_mean_size": 156.1}}}, {"quantity": "the adsorption energy, in eV", "methods_and_checks": ["Plane-wave PAW DFT on slabs in the DFT code, with no zero-point terms. A learned potential proposed the structures, r²SCAN+rVV10 converged them, and any other method is a single point on those. This sort of step missed our check against measurements. Against 4 measured apparent activation energies, of silanes with silica's OH and of water with Al–CH₃, with zero-point terms added, r²SCAN+rVV10 was off by 0.27 eV on average (31% of their mean size), and too low in 2. On the same structures the error was 0.26 eV (30%) in HSE06-D3(BJ), 0.28 eV (33%) in rev-vdW-DF2, 0.48 eV (56%) in RPBE. Of 5 differences over 0.3 eV between those cases, r²SCAN+rVV10 had the right sign in 3, and was off by 0.45 eV (55%) on average. One reference was measured in supercritical CO₂, and one is our slope through two measured rates. No barrier of a metal precursor, or on a nitride, was checked. As a rough test of energies, one molecule's ligand exchanges in r²SCAN+rVV10 released this share of a whole cycle's measured heat, which includes the film's condensation: 72% for Al₂O₃. RPBE has no dispersion term, so can put a state that dispersion binds, as it does a large adsorbed molecule, far too high. The methods' agreement is therefore also counted without it. A value “on a cluster” is a hybrid's on the slab, corrected to the named method on a cluster that is cut from it, and so isn't independent of that hybrid's."], "members": [{"member": "SiH(NMe₂)₃", "r²SCAN+rVV10": -0.99, "CCSD(T) on a cluster": -0.99, "HSE06-D3(BJ)": -1.01, "rev-vdW-DF2": -0.89, "RPBE": 0.31, "ωB97M-V": -0.98}, {"member": "SiH₄", "r²SCAN+rVV10": -0.22, "CCSD(T) on a cluster": -0.24, "HSE06-D3(BJ)": -0.27, "rev-vdW-DF2": -0.2, "RPBE": 0.12, "ωB97M-V": -0.24}], "agreement": {"margin": 0.03, "all methods but CCSD(T) on a cluster and RPBE": {"on_each_member's_sign": {"agree": 2, "disagree": 0}, "on_each_pair's_order": {"agree": 1, "disagree": 0}}, "all methods": {"on_each_member's_sign": {"agree": 0, "disagree": 2}, "on_each_pair's_order": {"agree": 0, "disagree": 1}}, "HSE06-D3(BJ) against r²SCAN+rVV10": {"on_each_member's_sign": {"agree": 2, "disagree": 0}, "on_each_pair's_order": {"agree": 1, "disagree": 0}, "mean_difference": -0.035, "mean_absolute_difference_as_percent_of_the_mean_size": 5.8, "mean_absolute_difference_in_changes_between_members_as_percent_of_their_mean_size": 3.9}, "rev-vdW-DF2 against r²SCAN+rVV10": {"on_each_member's_sign": {"agree": 2, "disagree": 0}, "on_each_pair's_order": {"agree": 1, "disagree": 0}, "mean_difference": 0.06, "mean_absolute_difference_as_percent_of_the_mean_size": 9.9, "mean_absolute_difference_in_changes_between_members_as_percent_of_their_mean_size": 10.4}, "ωB97M-V against r²SCAN+rVV10": {"on_each_member's_sign": {"agree": 2, "disagree": 0}, "on_each_pair's_order": {"agree": 1, "disagree": 0}, "mean_difference": -0.005, "mean_absolute_difference_as_percent_of_the_mean_size": 2.5, "mean_absolute_difference_in_changes_between_members_as_percent_of_their_mean_size": 3.9}, "CCSD(T) on a cluster against r²SCAN+rVV10": {"on_each_member's_sign": {"agree": 2, "disagree": 0}, "on_each_pair's_order": {"agree": 1, "disagree": 0}, "mean_difference": -0.01, "mean_absolute_difference_as_percent_of_the_mean_size": 1.7, "mean_absolute_difference_in_changes_between_members_as_percent_of_their_mean_size": 2.6}, "RPBE against r²SCAN+rVV10": {"on_each_member's_sign": {"agree": 0, "disagree": 2}, "on_each_pair's_order": {"agree": 0, "disagree": 1}, "mean_difference": 0.82, "mean_absolute_difference_as_percent_of_the_mean_size": 135.5, "mean_absolute_difference_in_changes_between_members_as_percent_of_their_mean_size": 124.7}}}, {"quantity": "the reaction energy, in eV", "methods_and_checks": ["Plane-wave PAW DFT on slabs in the DFT code, with no zero-point terms. A learned potential proposed the structures, r²SCAN+rVV10 converged them, and any other method is a single point on those. This sort of step missed our check against measurements. Against 4 measured apparent activation energies, of silanes with silica's OH and of water with Al–CH₃, with zero-point terms added, r²SCAN+rVV10 was off by 0.27 eV on average (31% of their mean size), and too low in 2. On the same structures the error was 0.26 eV (30%) in HSE06-D3(BJ), 0.28 eV (33%) in rev-vdW-DF2, 0.48 eV (56%) in RPBE. Of 5 differences over 0.3 eV between those cases, r²SCAN+rVV10 had the right sign in 3, and was off by 0.45 eV (55%) on average. One reference was measured in supercritical CO₂, and one is our slope through two measured rates. No barrier of a metal precursor, or on a nitride, was checked. As a rough test of energies, one molecule's ligand exchanges in r²SCAN+rVV10 released this share of a whole cycle's measured heat, which includes the film's condensation: 72% for Al₂O₃. RPBE has no dispersion term, so can put a state that dispersion binds, as it does a large adsorbed molecule, far too high. The methods' agreement is therefore also counted without it. A value “on a cluster” is a hybrid's on the slab, corrected to the named method on a cluster that is cut from it, and so isn't independent of that hybrid's."], "members": [{"member": "SiH(NMe₂)₃", "r²SCAN+rVV10": -1.91, "CCSD(T) on a cluster": -1.91, "HSE06-D3(BJ)": -1.82, "rev-vdW-DF2": -1.75, "RPBE": -0.55, "ωB97M-V": -1.88}, {"member": "SiH₄", "r²SCAN+rVV10": -0.89, "CCSD(T) on a cluster": -0.92, "HSE06-D3(BJ)": -0.85, "rev-vdW-DF2": -0.83, "RPBE": -0.53, "ωB97M-V": -0.88}], "agreement": {"margin": 0.03, "all methods but CCSD(T) on a cluster and RPBE": {"on_each_member's_sign": {"agree": 2, "disagree": 0}, "on_each_pair's_order": {"agree": 1, "disagree": 0}}, "all methods": {"on_each_member's_sign": {"agree": 2, "disagree": 0}, "on_each_pair's_order": {"agree": 0, "disagree": 0, "too_close_to_tell": 1}}, "HSE06-D3(BJ) against r²SCAN+rVV10": {"on_each_member's_sign": {"agree": 2, "disagree": 0}, "on_each_pair's_order": {"agree": 1, "disagree": 0}, "mean_difference": 0.065, "mean_absolute_difference_as_percent_of_the_mean_size": 4.6, "mean_absolute_difference_in_changes_between_members_as_percent_of_their_mean_size": 4.9}, "rev-vdW-DF2 against r²SCAN+rVV10": {"on_each_member's_sign": {"agree": 2, "disagree": 0}, "on_each_pair's_order": {"agree": 1, "disagree": 0}, "mean_difference": 0.11, "mean_absolute_difference_as_percent_of_the_mean_size": 7.9, "mean_absolute_difference_in_changes_between_members_as_percent_of_their_mean_size": 9.8}, "ωB97M-V against r²SCAN+rVV10": {"on_each_member's_sign": {"agree": 2, "disagree": 0}, "on_each_pair's_order": {"agree": 1, "disagree": 0}, "mean_difference": 0.02, "mean_absolute_difference_as_percent_of_the_mean_size": 1.4, "mean_absolute_difference_in_changes_between_members_as_percent_of_their_mean_size": 2.0}, "CCSD(T) on a cluster against r²SCAN+rVV10": {"on_each_member's_sign": {"agree": 2, "disagree": 0}, "on_each_pair's_order": {"agree": 1, "disagree": 0}, "mean_difference": -0.015, "mean_absolute_difference_as_percent_of_the_mean_size": 1.1, "mean_absolute_difference_in_changes_between_members_as_percent_of_their_mean_size": 2.9}, "RPBE against r²SCAN+rVV10": {"on_each_member's_sign": {"agree": 2, "disagree": 0}, "on_each_pair's_order": {"agree": 0, "disagree": 0, "too_close_to_tell": 1}, "mean_difference": 0.86, "mean_absolute_difference_as_percent_of_the_mean_size": 61.4, "mean_absolute_difference_in_changes_between_members_as_percent_of_their_mean_size": 98.0}}}]}